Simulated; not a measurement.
{"series": "Capture at the levels of N_C–P_C in 4H-SiC", "what_changes": "the charge", "about": "These values are gathered from the members' own records, and the series may have further members that aren't given here. A pair of members is compared in the methods that have both. The methods disagree on it if two put it in opposite orders, each by more than any stated margin, and it's otherwise too close to tell if one is within that margin. Signs are counted likewise. A percentage is null where the mean size is within the margin. Agreement between methods doesn't show that they're right.", "quantities": [{"quantity": "the level above the valence band, in eV", "methods_and_checks": ["DFT, in supercells of 120 to 224 sites, with the screened hybrid HSE06, r²SCAN with 1/ε∞ of exact exchange (DD-r²SCAN), the middle-range hybrid HISS and plain r²SCAN. Each has its own band edges and its own curves, along the line between the two charges' minima. A small v is a vacancy. HSE06's levels passed their lab check, missing 55 measured ones, mostly in Si, Ge and GaN, by 0.13 eV on average (10% of the gap), while HISS's and r²SCAN's failed it. HSE06's differences within a host missed by 0.14 eV, nearly their own mean size, its only three in oxides were about 0.4 eV too shallow, and no gate oxide or silicon nitride was checked."], "members": [{"member": "(+2/+1)", "note": "It lies on the hexagonal site of C and the hexagonal site of C. Its own record has further notes.", "HSE06": 2.64, "DD-r²SCAN": 2.73, "HISS": 3.05, "r²SCAN": 2.14}, {"member": "(+1/0)", "note": "It lies on the hexagonal site of C and the quasi-cubic site of C.", "HSE06": 2.68, "DD-r²SCAN": 2.87, "HISS": 3.09, "r²SCAN": 2.29}], "agreement": {"margin": 0.03, "all methods": {"on_each_member's_sign": {"disagree": 0}, "on_each_pair's_order": {"disagree": 0}}, "DD-r²SCAN against HSE06": {"on_each_member's_sign": {"disagree": 0}, "on_each_pair's_order": {"disagree": 0}, "mean_difference": 0.14, "mean_absolute_difference_as_percent_of_the_mean_size": 5.3, "mean_absolute_difference_in_changes_between_members_as_percent_of_their_mean_size": 250.0}, "HISS against HSE06": {"on_each_member's_sign": {"disagree": 0}, "on_each_pair's_order": {"disagree": 0}, "mean_difference": 0.41, "mean_absolute_difference_as_percent_of_the_mean_size": 15.4, "mean_absolute_difference_in_changes_between_members_as_percent_of_their_mean_size": 0.0}, "r²SCAN against HSE06": {"on_each_member's_sign": {"disagree": 0}, "on_each_pair's_order": {"disagree": 0}, "mean_difference": -0.445, "mean_absolute_difference_as_percent_of_the_mean_size": 16.7, "mean_absolute_difference_in_changes_between_members_as_percent_of_their_mean_size": 275.0}}}, {"quantity": "the mean of the two charges' relaxation energies, in eV", "methods_and_checks": ["DFT, in supercells of 120 to 224 sites, with the screened hybrid HSE06, r²SCAN with 1/ε∞ of exact exchange (DD-r²SCAN), the middle-range hybrid HISS and plain r²SCAN. Each has its own band edges and its own curves, along the line between the two charges' minima. A small v is a vacancy. These missed their lab check: 20 in HSE06, mostly in GaN, were too large by 0.17 eV on average (53% of their mean), as an offset and not a factor, though changes within a host were good to 28%."], "members": [{"member": "(+2/+1)", "note": "It lies on the hexagonal site of C and the hexagonal site of C. Its own record has further notes. HSE06's, DD-r²SCAN's, HISS's and r²SCAN's rest on an extended curve.", "HSE06": 0.58, "DD-r²SCAN": 0.67, "HISS": 0.67, "r²SCAN": 0.59}, {"member": "(+1/0)", "note": "It lies on the hexagonal site of C and the quasi-cubic site of C.", "HSE06": 0.6, "DD-r²SCAN": 0.65, "HISS": 0.74, "r²SCAN": 0.53}], "agreement": {"margin": 0.03, "all methods": {"on_each_member's_sign": {"disagree": 0}, "on_each_pair's_order": {"agree": 0}}, "DD-r²SCAN against HSE06": {"on_each_member's_sign": {"disagree": 0}, "on_each_pair's_order": {"agree": 0, "disagree": 0}, "mean_difference": 0.07, "mean_absolute_difference_as_percent_of_the_mean_size": 11.9, "mean_absolute_difference_in_changes_between_members_as_percent_of_their_mean_size": null}, "HISS against HSE06": {"on_each_member's_sign": {"disagree": 0}, "on_each_pair's_order": {"agree": 0, "disagree": 0}, "mean_difference": 0.115, "mean_absolute_difference_as_percent_of_the_mean_size": 19.5, "mean_absolute_difference_in_changes_between_members_as_percent_of_their_mean_size": null}, "r²SCAN against HSE06": {"on_each_member's_sign": {"disagree": 0}, "on_each_pair's_order": {"agree": 0, "disagree": 0}, "mean_difference": -0.03, "mean_absolute_difference_as_percent_of_the_mean_size": 6.8, "mean_absolute_difference_in_changes_between_members_as_percent_of_their_mean_size": null}}}, {"quantity": "the classical barrier to capturing an electron, in eV, where the level is in the gap and the curves give one under 2.5", "methods_and_checks": ["DFT, in supercells of 120 to 224 sites, with the screened hybrid HSE06, r²SCAN with 1/ε∞ of exact exchange (DD-r²SCAN), the middle-range hybrid HISS and plain r²SCAN. Each has its own band edges and its own curves, along the line between the two charges' minima. A small v is a vacancy. These missed their lab check: half of 16 in HSE06 were 0.12 to 2.3 eV where the measured activation energy is under 0.09, so a high one doesn't show that the real capture is slow."], "members": [{"member": "(+2/+1)", "note": "It lies on the hexagonal site of C and the hexagonal site of C. Its own record has further notes. HSE06's, DD-r²SCAN's, HISS's and r²SCAN's rest on an extended curve.", "HSE06": 0.0, "DD-r²SCAN": 0.05, "HISS": 0.02, "r²SCAN": 0.0}, {"member": "(+1/0)", "note": "It lies on the hexagonal site of C and the quasi-cubic site of C. HSE06's, DD-r²SCAN's and HISS's rest on an extended curve.", "HSE06": 0.0, "DD-r²SCAN": 0.02, "HISS": 0.0, "r²SCAN": 0.0}], "agreement": {"margin": 0.03, "all methods": {"on_each_member's_sign": {"agree": 0, "disagree": 0}, "on_each_pair's_order": {"agree": 0, "disagree": 0}}, "DD-r²SCAN against HSE06": {"on_each_member's_sign": {"agree": 0, "disagree": 0}, "on_each_pair's_order": {"agree": 0, "disagree": 0}, "mean_difference": 0.035, "mean_absolute_difference_as_percent_of_the_mean_size": null, "mean_absolute_difference_in_changes_between_members_as_percent_of_their_mean_size": null}, "HISS against HSE06": {"on_each_member's_sign": {"agree": 0, "disagree": 0}, "on_each_pair's_order": {"agree": 0, "disagree": 0}, "mean_difference": 0.01, "mean_absolute_difference_as_percent_of_the_mean_size": null, "mean_absolute_difference_in_changes_between_members_as_percent_of_their_mean_size": null}, "r²SCAN against HSE06": {"on_each_member's_sign": {"agree": 0, "disagree": 0}, "on_each_pair's_order": {"agree": 0, "disagree": 0}, "mean_difference": 0.0, "mean_absolute_difference_as_percent_of_the_mean_size": null, "mean_absolute_difference_in_changes_between_members_as_percent_of_their_mean_size": null}}}, {"quantity": "the classical barrier to capturing a hole, in eV, where the level is in the gap and the curves give one under 2.5", "methods_and_checks": ["DFT, in supercells of 120 to 224 sites, with the screened hybrid HSE06, r²SCAN with 1/ε∞ of exact exchange (DD-r²SCAN), the middle-range hybrid HISS and plain r²SCAN. Each has its own band edges and its own curves, along the line between the two charges' minima. A small v is a vacancy. These missed their lab check: half of 16 in HSE06 were 0.12 to 2.3 eV where the measured activation energy is under 0.09, so a high one doesn't show that the real capture is slow."], "members": [{"member": "(+2/+1)", "note": "It lies on the hexagonal site of C and the hexagonal site of C. Its own record has further notes."}, {"member": "(+1/0)", "note": "It lies on the hexagonal site of C and the quasi-cubic site of C. HSE06's, DD-r²SCAN's and r²SCAN's rest on an extended curve."}]}]}